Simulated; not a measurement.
{"formula": "BaMg2BiSb", "space_group": "P3m1", "property": "electronic permittivity and Born charges", "method": {"name": "HSE06 perturbation theory, with the ions held, on the structure from r²SCAN+rVV10", "program": "dft", "known_error": "In our tests of HSE06 on 19 crystals without moments, the electronic permittivity was typically 2% from the measured one, and at worst 35% too low."}, "notes": ["The indices and the reflectance, at normal incidence, hold well below the gap and above the vibrations, and the polarisability is by Clausius and Mossotti's relation. A single permittivity is a mean over directions, and the single index and the reflectance follow from the mean electronic permittivity. The principal indices are listed lowest first, and the birefringence is their spread.", "Tensors have x along a and y in the plane of a and b, and a Born tensor is that of the atom at its site's listed position, with a row for each direction of the field. An element's sites are numbered in the structure's order.", "The structure's stability wasn't tested in HSE06.", "The values leave out spin–orbit coupling.", "The remaining notes are on the crystal's structure and ground state.", "Without spin–orbit coupling, the gap in r²SCAN+rVV10 of a compound of Pb, Bi or Po can be far wider than the real one, as it is in PbTe and Bi₂Te₃.", "With spin–orbit coupling a gap in r²SCAN+rVV10 is usually too narrow, so it needn't be nearer the real one than the gap without."], "caution": "Some of these results are doubtful; see the notes after them.", "values": {"electronic_permittivity": 9.62, "refractive_index": 3.1, "principal_refractive_indices": [3.096, 3.105, 3.105], "birefringence": 0.009, "reflectance_below_the_gap": 0.263, "electronic_polarisability_Å3_per_formula_unit": 29.2, "electronic_permittivity_tensor": [[9.64, 0, 0], [0, 9.64, 0], [0, 0, 9.58]], "born_charges_e": [{"site": "Ba", "mean": 2.65, "tensor": [[2.32, 0, 0], [0, 2.32, 0], [0, 0, 3.31]]}, {"site": "Mg1", "mean": 1.79, "tensor": [[1.84, 0, 0], [0, 1.84, 0], [0, 0, 1.68]]}, {"site": "Mg2", "mean": 1.74, "tensor": [[1.86, 0, 0], [0, 1.86, 0], [0, 0, 1.5]]}, {"site": "Bi", "mean": -2.97, "tensor": [[-2.93, 0, 0], [0, -2.93, 0], [0, 0, -3.04]]}, {"site": "Sb", "mean": -3.21, "tensor": [[-3.09, 0, 0], [0, -3.09, 0], [0, 0, -3.45]]}]}, "structure": {"cell": {"a": 4.817, "c": 8.196}, "sites": [["Ba", "1a", 0, 0, 0], ["Mg", "1b", "1/3", "2/3", 0.3712], ["Mg", "1c", "2/3", "1/3", 0.6168], ["Bi", "1b", "1/3", "2/3", 0.7319], ["Sb", "1c", "2/3", "1/3", 0.2647]], "relaxed_in": "r²SCAN+rVV10", "starting_structure": "a calculated one from the Open Quantum Materials Database"}, "ground_state": {"method": "r²SCAN+rVV10", "program": "dft", "energy_above_hull_meV_per_atom": 2, "magnetic_order": "none"}, "notes_on_the_results": {"notes": ["Where the gap without exact exchange is narrow or closed, as it is here, HSE06's electronic permittivity can be far off."]}, "run_times": {"this_property": ["HSE06 single point (5 atoms, 75 k-points): 16 s on 16 vCPUs (AMD EPYC).", "HSE06 DFPT permittivity and Born charges with their ground state (5 atoms, 75 k-points, 600-point k-mesh for the field's response in a reduced basis, 1,568-point k-mesh for the sum of the electric susceptibility, 18-point k-mesh for the exact exchange in that response): 6.0 min on 32 vCPUs (AMD EPYC).", "Together these used 3.3 vCPU-hours."]}}